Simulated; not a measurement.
{"formula": "Mn3B7O13Br", "space_group": "F-43c", "property": "altermagnetism and spin splitting", "method": {"name": "r²SCAN+U (U = 1.7 eV on Mn)", "program": "dft", "known_error": "Its classing of a given order agreed with a second analysis for all 137 antiferromagnets in our tests, and r²SCAN overstated the largest splitting by 40% in the one metal that we set against photoemission (Yang et al., arXiv:2405.12575)."}, "notes": ["In the calculated order, spins are opposed in half of the Mn–Mn pairs at 4.34 Å and in all at 6.14 Å. The real crystal's pattern can be another.", "The remaining notes are on the crystal's structure and ground state.", "A real form can lie above another if it is made at high pressure or temperature. DFT can also misrank two forms, as r²SCAN puts rutile above anatase, and hcp Co above bcc.", "In our tests on oxides of divalent Mn or Ni, the gap in r²SCAN with a U was mostly too narrow, by up to 1.8 eV.", "r²SCAN+U can choose the wrong magnetic order, or give one to a crystal that really has none."], "structure": {"cell": {"a": 12.272}, "sites": [["Mn", "24c", 0, 0.25, 0.25], ["B", "24d", 0.25, 0, 0], ["B", "32e", 0.0796, 0.0796, 0.0796], ["O", "8a", 0, 0, 0], ["O", "96h", 0.0219, 0.0943, 0.1799], ["Br", "8b", 0.25, 0.25, 0.25]], "relaxed_in": "r²SCAN+U (U = 1.7 eV on Mn)", "starting_structure": "a calculated one from the Materials Project"}, "values": {"is_altermagnet": true, "largest_spin_moment_within_a_sphere_μB": 4.21, "wave_type": "g", "mean_splitting_in_the_top_1_eV_of_filled_states_eV": 0.002, "mean_splitting_in_the_bottom_1_eV_of_empty_states_eV": 0.001, "largest_splitting_in_those_filled_states_eV": 0.008, "is_clearly_below_other_sorts_of_order": true, "best_other_order_less_best_altermagnet_meV_per_magnetic_atom": 2.6}, "ground_state": {"method": "r²SCAN+U", "program": "dft", "energy_above_hull_meV_per_atom": 8, "magnetic_order": "antiferromagnetic"}, "notes_on_the_results": {"notes": ["It is an altermagnet, of g-wave type. No translation or inversion takes one spin's atoms to the other's, but a glide reflection does. So the two spins' bands are split, with a sign that changes across four surfaces through Γ. Of the orders that were searched, the best that isn't an altermagnet lies 2.7 meV per Mn higher. An order that alternates from cell to cell is no altermagnet. For each of the 3 distinct ways to double the cell, the one that is most like this order was also run, with no atom moved from this order's own relaxed structure. The lowest of those, which alternates across the (100) planes, lies 2.6 meV per Mn higher. The energy that is given for the best other order counts the lowest of the doubled cells too.", "The splittings leave out spin–orbit coupling, and are between each band and the same band of the other spin at its k-point. A mean splitting is over a mesh of 251 k-points that is skewed to keep off the planes where symmetry allows no splitting. The largest splitting found in the top 1 eV of the filled states is 0.008 eV, between −0.06 and −0.06 eV from the valence top, at a point near k = (0.6, 0.2, 0.2). Bands are paired in order of energy, which understates a splitting where they cross. Here k is in the reciprocal axes of the conventional cell.", "The remaining notes are on the crystal's structure and ground state.", "The crystal lies 8 meV per atom above another structure of this formula, one from the Materials Project in space group Pca2_1."]}, "run_times": {"this_property": ["r²SCAN+U single point with band energies (48 atoms, 5×5×5 k-mesh, bands at 125 k-points, spin-polarised): 2.6 min on 16 vCPUs (AMD EPYC).", "r²SCAN+U single point, 4 runs (spin-polarised): from 27 s (48 atoms, 4×4×4 k-mesh) to 1.8 min (96 atoms, 32 k-points) on 16 vCPUs (AMD EPYC), summing to 5.1 min.", "Together these used 2.1 vCPU-hours."]}}